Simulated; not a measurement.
{"formula": "La2Rh3AuSb4", "space_group": "P-4m2", "property": "optical response and colour of a metal", "method": {"name": "r²SCAN", "program": "dft", "known_error": "In our tests on 21 metals, its reflectance near 633 nm missed the measured one by 4 percentage points in the median, but by 19 to 28 in copper, TiN and AuAl₂, and in an earlier test by 38 in VN."}, "notes": ["The spectrum is that of independent particles, without local fields or spin–orbit coupling. The free electrons' damping isn't calculated, but taken as 0.1 eV. The transitions between bands are smeared by 0.1 eV, and their lifetimes, which would smooth peaks and dips, are left out.", "A reflectance is a flat surface's at normal incidence, and the colour is that of its mirror reflection in daylight. They and ε are means over polarisations. The film is free-standing and has that mean ε, and the sunlight is AM1.5G. The sphere is far smaller than the wavelength, and a value for a range is a mean over photon energy.", "r²SCAN misplaces the f levels of La, so the transitions from or to them are unreliable.", "The lowest plasmon is taken as the first energy at which ε₁ rises through zero with an ε₂ under 2, or under 5 if that zero is sharp. The strongest peak of energy loss can lie far higher. Over 8 eV ε₁ often grazes zero, so the plasmon can be many eV wide, and another zero could have counted. Its energy hasn't been tested against measurement."], "values": {"unscreened_plasma_energy_of_free_electrons_eV": 3.84, "least_unscreened_plasma_energy_over_polarisations_eV": 2.54, "polarisation_of_plasmon_and_onset": "across c", "lowest_plasmon_eV": 14.82, "interband_onset_eV": null, "reflectance_percent": {"450 nm": 41, "550 nm": 46, "633 nm": 42, "650 nm": 43}, "permittivity_at_633_nm": {"ε1": 3.6, "ε2": 13}, "interband_ε2": {"0.5 eV": 46, "0.75 eV": 27, "1 eV": 25, "1.25 eV": 20, "1.5 eV": 16, "2 eV": 13, "3 eV": 12, "5 eV": 8.2}, "colour_CIELAB": {"L*": 73, "a*": -3, "b*": 4, "C*": 5}, "sunlight_absorbed_by_an_opaque_piece_percent": 48, "daylight_through_a_10_nm_film_percent": 32, "width_of_hyperbolic_range_eV": 0.0, "absorption_of_a_small_sphere_in_water_um2_per_um3": {"400 to 700 nm": 17, "700 to 1350 nm": 7.9}, "mean_interband_ε2_from_800_to_2500_nm": 25}, "structure": {"cell": {"a": 4.631, "c": 10.452}, "sites": [["La", "2g", 0, 0.5, 0.2487], ["Rh", "1a", 0, 0, 0], ["Rh", "2g", 0, 0.5, 0.6155], ["Au", "1b", 0.5, 0.5, 0], ["Sb", "1c", 0.5, 0.5, 0.5], ["Sb", "1d", 0, 0, 0.5], ["Sb", "2g", 0, 0.5, 0.8624]], "relaxed_in": "r²SCAN", "starting_structure": "a calculated one from the Alexandria database"}, "ground_state": {"method": "r²SCAN", "program": "dft", "energy_above_hull_meV_per_atom": 38, "magnetic_order": "none"}, "notes_on_the_results": {"notes": ["The free electrons' plasma energy is 3.84 eV (4.3 across c and 2.5 along c). The plasmon is given for light polarised across c, where the crystal conducts best. That polarisation's ε₁ first rises through zero at 1.68 eV, but with an ε₂ of 13 that is too damped to count as a plasmon. The lowest zero that is sharp, or has little loss, is the plasmon at 14.82 eV.", "For light polarised across c, the ε₂ of the transitions between bands is already over 1 at 0.3 eV, the lowest energy that is looked at, so no onset is given. A clear window, in which it stays under 1 just above the plasmon, is looked for only where the plasmon lies under 5 eV.", "The absorption of a small sphere of it in water has no strong, clear peak between 0.5 and 5 eV, but rises to 50 μm² per μm³ by 5 eV. The sphere's plasmon needs ε₁ near −3.5 and a small ε₂.", "From 5.81 eV to 6.41 eV, ε₁ is negative for one polarisation and positive for another, and that is the widest of several such stretches. But to count as hyperbolic it has to be larger in size than ε₂ in both, and no such range is 0.05 eV wide. Within that stretch it comes nearest at 6.24 eV, where ε is −1.3 + 7.9i across c and 0.91 + 7.0i along c."]}, "run_times": {"this_property": ["r²SCAN single point with independent-particle optics (10 atoms, 294 k-points, 147-point k-mesh for the optics, 181 bands, k·p interpolation between the k-points): 94 s on 4 vCPUs (AMD EPYC)."]}}